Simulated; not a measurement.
{"formula": "Sr2CrZrO6", "space_group": "I4/m", "property": "orbital make-up of the electronic states", "method": {"name": "r²SCAN+U (U = 1 eV on Cr), with Löwdin's projections of the states", "program": "our DFT code", "known_error": "In our tests on eleven compounds of Cr to Ni, VASP's U, which acts on other orbitals than our DFT code's, gave the d states 1 to 9 points more of the valence edge, in one made the lowest empty state another band's, and moved the d states' centre up by up to 0.4 eV and the anion's p down by up to 0.6 in the five where those were compared, while another choice of orbitals often changes a share by 10 to 60% of itself."}, "notes": ["Our DFT code projects the states on free atoms' orbitals, made orthogonal by Löwdin's method, and our own script averages over energy, so counts and shares are approximate.", "A shell's centre is the mean energy of the middle 80% of its filled states, over all its element's atoms, and its marks are the means around their 10% and 90% points. Its count includes its share of the bonds, so a formally empty shell has one too.", "What a shell has below the lowest energy that is counted, as in the 2s bands of N, O and F, is left out, so its count can be short.", "Energies are from the valence-band top, and states are counted down to −12 eV. A shell may have gaps between its marks, so its centre is a mean and needn't be a level. Weight in a distant band can pull a mark far out, and the centre too.", "The U lowers the filled states of the shell that it acts on and raises the empty ones, so these figures depend on its size.", "The shares of the highest filled and the lowest empty state are means over any states that are degenerate with them. Those within 0.3 eV can differ, since a flatter band nearby can outweigh that state.", "The rest of the states lies in shells that aren't named, such as most elements' outer s, or in no orbital, as between the atoms. Most metals' empty p shells aren't projected on, so their neighbours' counts and shares take in part of that weight.", "The empty d shell of Sr is projected on for the shares, and not for the counts.", "The d shell of Sr is wide enough to take in part of the neighbours' states, so its weight in the filled states can be too high.", "The remaining notes are on the crystal's structure and ground state.", "r²SCAN+U can choose the wrong magnetic order, or give one to a crystal that really has none.", "With a U, an order of the d orbitals can distort a crystal far more than it really does."], "caution": "The crystal's structure or ground state is in some doubt; see the notes after the results.", "structure": {"cell": {"a": 5.556, "c": 8.095}, "sites": [["Sr", "4d", 0, 0.5, 0.25], ["Cr", "2a", 0, 0, 0], ["Zr", "2b", 0, 0, 0.5], ["O", "4e", 0, 0, 0.2442], ["O", "8h", 0.201, 0.2748, 0]], "relaxed_in": "r²SCAN+U (U = 1 eV on Cr)", "starting_structure": "a calculated one from the Materials Project"}, "values": {"filled_shells": {"Cr 3d": {"electrons_per_atom": 3.9, "centre_eV": -3.03, "lower_mark_eV": -4.7, "upper_mark_eV": -0.1}, "Zr 4d": {"electrons_per_atom": 1.9, "centre_eV": -3.42, "lower_mark_eV": -4.8, "upper_mark_eV": -1.7}, "O 2p": {"electrons_per_atom": 5.1, "centre_eV": -2.44, "lower_mark_eV": -4.4, "upper_mark_eV": -0.8}}, "shares_within_0.3_eV_of_the_valence_band_top_percent": {"O 2p": 48, "Cr 3d": 44, "Sr 4d": 3, "Zr 4d": 1, "the rest": 3}, "shares_within_0.3_eV_of_the_conduction_band_bottom_percent": {"Cr 3d": 71, "O 2p": 16, "Zr 4d": 9, "Sr 4d": 2, "the rest": 2}, "shares_of_the_highest_filled_state_percent": {"O 2p": 54, "Cr 3d": 41, "Sr 4d": 1, "Zr 4d": 1, "the rest": 3}, "shares_of_the_lowest_empty_state_percent": {"Cr 3d": 75, "Zr 4d": 12, "O 2p": 8, "Sr 4d": 2, "the rest": 2}}, "ground_state": {"method": "r²SCAN+U", "program": "our DFT code", "energy_above_hull_meV_per_atom": 25, "magnetic_order": "antiferromagnetic"}, "notes_on_the_results": {"notes": ["The remaining notes are on the crystal's structure and ground state.", "The crystal's relaxation began in space group I4/mmm with 10 atoms in the primitive cell, and didn't keep that symmetry.", "Against the structure on which the magnetic orders were first compared, the lowest one's relaxation strains the crystal by up to 1.6% and shifts atoms by up to 0.21 Å.", "The electrons with a U may settle in several states, and this is the lowest that a search found in this cell.", "In our tests on oxides of tetravalent or pentavalent Cr, so narrow a gap in r²SCAN with a U was typically a quarter of HSE06's. So it may be several times too narrow, though the only one that we could set against measurement was too wide."]}, "run_times": {"this_property": ["Our DFT code, r²SCAN+U single point with density of states, 2 runs (20 atoms, 144 k-points, 700-point k-mesh for the density of states, spin-polarised): 2.8 to 3.3 min each on 16 vCPUs (AMD EPYC).", "Of these, the runs added for the analysis of the shells (methods run: r²SCAN+U) used 45 vCPU-minutes.", "Of these, the runs added for the analysis of the band edges (methods run: r²SCAN+U) used 53 vCPU-minutes.", "A calculation may also rest on runs that weren't added for it."]}}